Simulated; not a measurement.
{"formula": "YIrGa4", "space_group": "Pmma", "property": "orbital make-up of the electronic states", "method": {"name": "r²SCAN, with Löwdin's projections of the states", "program": "our DFT code", "known_error": "In our tests on 61 crystals, our DFT code and VASP agreed within 0.05 eV on a centre and 1 point on a share nine times in ten, but another choice of orbitals often changes a share by 10 to 60% of itself, and typically moves a centre by 0.1 eV, or by 0.3 for an early metal's d and 0.7 for a metal's p."}, "notes": ["Our DFT code projects the states on free atoms' orbitals, made orthogonal by Löwdin's method, and our own script averages over energy, so counts and shares are approximate.", "A shell's centre is the mean energy of the middle 80% of its filled states, over all its element's atoms, and its marks are the means around their 10% and 90% points. Its count includes its share of the bonds, so a formally empty shell has one too.", "Energies are from the Fermi level, and states are counted down to −12 eV, or −17 for Y 4d, Ga 4s and Ga 4p. A shell may have gaps between its marks, so its centre is a mean and needn't be a level. Weight in a distant band can pull a mark far out, and the centre too.", "Densities of states are of both spins, and are converged to about 5%, except beside narrow peaks and in dips. Those at the Fermi level are averaged over about 0.1 eV, so beside a steep edge they take in its tail.", "The rest of the states lies in shells that aren't named, such as most elements' outer s, or in no orbital, as between the atoms. Most metals' empty p shells aren't projected on, so their neighbours' counts and shares take in part of that weight.", "The d shell of Y is wide enough to take in part of the neighbours' states, so its weight in the filled states and at the Fermi level can be too high.", "These states are calculated without spin–orbit coupling, which would split Ir 5d."], "values": {"filled_shells": {"Y 4d": {"electrons_per_atom": 2.1, "centre_eV": -3.14, "lower_mark_eV": -7.6, "upper_mark_eV": -0.7}, "Ir 5d": {"electrons_per_atom": 8.0, "centre_eV": -3.91, "lower_mark_eV": -6.1, "upper_mark_eV": -1.9}, "Ga 4s": {"electrons_per_atom": 1.0, "centre_eV": -7.32, "lower_mark_eV": -10.6, "upper_mark_eV": -3.2}, "Ga 4p": {"electrons_per_atom": 2.1, "centre_eV": -4.23, "lower_mark_eV": -9.0, "upper_mark_eV": -1.2}}, "states_at_the_fermi_level_per_eV_per_atom": 0.28, "mean_states_per_eV_per_atom_in_ranges_from_the_fermi_level": {"−1.5 to 0 eV": 0.26, "−0.3 to 0 eV": 0.18, "0 to 0.3 eV": 0.38, "0 to 1.5 eV": 0.47}, "shares_at_the_fermi_level_percent": {"Ga 4p": 35, "Y 4d": 33, "Ga 4s": 14, "Ir 5d": 13, "the rest": 4}, "states_at_the_fermi_level_per_eV_per_atom_of_its_element": {"Y 4d": 0.57, "Ir 5d": 0.23, "Ga 4s": 0.059, "Ga 4p": 0.15}}, "structure": {"cell": {"a": 7.71, "b": 4.065, "c": 6.842}, "sites": [["Y", "2e", 0.25, 0, 0.3685], ["Ir", "2e", 0.25, 0, 0.7965], ["Ga", "2a", 0, 0, 0], ["Ga", "2f", 0.25, 0.5, 0.0504], ["Ga", "4j", 0.0636, 0.5, 0.676]], "relaxed_in": "r²SCAN", "starting_structure": "a calculated one from the Alexandria database"}, "ground_state": {"method": "r²SCAN", "program": "our DFT code", "energy_above_hull_meV_per_atom": 97, "magnetic_order": "none"}, "notes_on_the_results": {"notes": ["Within 1.5 eV of the Fermi level the density of states, per eV and atom and averaged over about 0.1 eV, is highest (0.63) at +1.35 eV. Within 1.5 eV of the Fermi level it is lowest (0.12) at −0.35 eV."]}, "run_times": {"this_property": ["Our DFT code, r²SCAN single point with density of states (12 atoms, 225 k-points, 1,440-point k-mesh for the density of states): 42 s on 16 vCPUs (Intel Xeon)."]}}